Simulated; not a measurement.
{"series": "Core levels after adsorption of compounds of Ga on amorphous HfO₂ with 6.7 OH per nm²", "what_changes": "the ligands", "about": "These values are gathered from the members' own records, and the series may have further members that aren't given here. A pair of members is compared in the methods that have both. The methods disagree on it if two put it in opposite orders, each by more than any stated margin, and it's otherwise too close to tell if one is within that margin. Signs are counted likewise. A percentage is null where the mean size is within the margin. Agreement between methods doesn't show that they're right.", "quantities": [{"quantity": "Ga 2p3/2 binding energy from the clean face's vacuum level, in eV", "methods_and_checks": ["Plane-wave PAW DFT in VASP 6.6.1, as the difference of total energies with and without a core hole, corrected on a surface for the hole's periodic images. Each functional takes the same structure, which r²SCAN+rVV10 in our DFT code relaxed, mostly from a learned potential's proposal. Each element's binding energies are tied to one measured line, so the functionals' agreement on their size shows little, and it's their changes between members that test them. The runs have a frozen core, and on our test molecules r²SCAN's 2p shifts of Al, Si, P and S were on average 6 to 7% larger than all-electron PySCF's, by up to 0.6 eV, and some metals' were off by as large a share or more. A small shift whose initial- and final-state parts nearly cancel can be off by a larger one. A member with unlike atoms of an element gives the sort that its note names. Unless the quantity names an element, that atom can be of another element from one member to the next, as the one that binds comes first. Outside metals each face has its own zero, its vacuum level, so a change of binding energy between faces includes that of their potentials, and spectra wouldn't show it as it stands. Members can differ in their site and coverage, and their own records have the known errors."], "members": [{"member": "GaCl3", "note": "2p3/2 of Ga in GaCl3, bonded to 3 Cl, and to O of the surface; its sort is unchecked against measurements", "r²SCAN": 1123.14, "HSE06": 1123.24, "PBEsol": 1122.88}, {"member": "GaMe3", "note": "2p3/2 of Ga in GaMe3, bonded to 3 C, and to O of the surface; its sort is unchecked against measurements", "r²SCAN": 1120.47, "HSE06": 1120.49, "PBEsol": 1120.36}, {"member": "GaEt3", "note": "2p3/2 of Ga in GaEt3, bonded to 3 C, and to O of the surface; its sort is unchecked against measurements", "r²SCAN": 1120.29, "HSE06": 1120.3, "PBEsol": 1120.17}], "agreement": {"margin": 0.1, "all methods": {"on_each_member's_sign": {"agree": 3, "disagree": 0}, "on_each_pair's_order": {"agree": 3, "disagree": 0}}, "HSE06 against r²SCAN": {"on_each_member's_sign": {"agree": 3, "disagree": 0}, "on_each_pair's_order": {"agree": 3, "disagree": 0}, "mean_difference": 0.0433, "mean_absolute_difference_as_percent_of_the_mean_size": 0.0, "mean_absolute_difference_in_changes_between_members_as_percent_of_their_mean_size": 3.2}, "PBEsol against r²SCAN": {"on_each_member's_sign": {"agree": 3, "disagree": 0}, "on_each_pair's_order": {"agree": 3, "disagree": 0}, "mean_difference": -0.163, "mean_absolute_difference_as_percent_of_the_mean_size": 0.0, "mean_absolute_difference_in_changes_between_members_as_percent_of_their_mean_size": 5.3}}}, {"quantity": "shift from the substrate's own line, of a surface atom that the species has changed, in eV", "methods_and_checks": ["Plane-wave PAW DFT in VASP 6.6.1, as the difference of total energies with and without a core hole, corrected on a surface for the hole's periodic images. Each functional takes the same structure, which r²SCAN+rVV10 in our DFT code relaxed, mostly from a learned potential's proposal. Each element's binding energies are tied to one measured line, so the functionals' agreement on their size shows little, and it's their changes between members that test them. The runs have a frozen core, and on our test molecules r²SCAN's 2p shifts of Al, Si, P and S were on average 6 to 7% larger than all-electron PySCF's, by up to 0.6 eV, and some metals' were off by as large a share or more. A small shift whose initial- and final-state parts nearly cancel can be off by a larger one. A member with unlike atoms of an element gives the sort that its note names. Unless the quantity names an element, that atom can be of another element from one member to the next, as the one that binds comes first. Outside metals each face has its own zero, its vacuum level, so a change of binding energy between faces includes that of their potentials, and spectra wouldn't show it as it stands. Members can differ in their site and coverage, and their own records have the known errors."], "members": [{"member": "GaCl3", "note": "4f7/2 of surface Hf bonded to 6 O, and to Cl of the species; its sort is unchecked against measurements", "r²SCAN": 0.3, "HSE06": 0.32, "PBEsol": 0.28}, {"member": "GaMe3", "note": "1s of surface O bonded to H and Hf, and to Ga of the species; its sort is unchecked against measurements", "r²SCAN": 1.22, "HSE06": 1.2, "PBEsol": 1.06}, {"member": "GaEt3", "note": "1s of surface O bonded to H and Hf, and to Ga of the species; its sort is unchecked against measurements", "r²SCAN": 1.28, "HSE06": 1.25, "PBEsol": 1.11}], "agreement": {"margin": 0.1, "all methods": {"on_each_member's_sign": {"agree": 3, "disagree": 0}, "on_each_pair's_order": {"agree": 2, "disagree": 0, "too_close_to_tell": 1}}, "HSE06 against r²SCAN": {"on_each_member's_sign": {"agree": 3, "disagree": 0}, "on_each_pair's_order": {"agree": 2, "disagree": 0, "too_close_to_tell": 1}, "mean_difference": -0.01, "mean_absolute_difference_as_percent_of_the_mean_size": 2.5, "mean_absolute_difference_in_changes_between_members_as_percent_of_their_mean_size": 5.1}, "PBEsol against r²SCAN": {"on_each_member's_sign": {"agree": 3, "disagree": 0}, "on_each_pair's_order": {"agree": 2, "disagree": 0, "too_close_to_tell": 1}, "mean_difference": -0.117, "mean_absolute_difference_as_percent_of_the_mean_size": 12.5, "mean_absolute_difference_in_changes_between_members_as_percent_of_their_mean_size": 15.3}}}, {"quantity": "shift of the named atom's line from the free molecule's, in eV", "methods_and_checks": ["Plane-wave PAW DFT in VASP 6.6.1, as the difference of total energies with and without a core hole, corrected on a surface for the hole's periodic images. Each functional takes the same structure, which r²SCAN+rVV10 in our DFT code relaxed, mostly from a learned potential's proposal. Each element's binding energies are tied to one measured line, so the functionals' agreement on their size shows little, and it's their changes between members that test them. The runs have a frozen core, and on our test molecules r²SCAN's 2p shifts of Al, Si, P and S were on average 6 to 7% larger than all-electron PySCF's, by up to 0.6 eV, and some metals' were off by as large a share or more. A small shift whose initial- and final-state parts nearly cancel can be off by a larger one. A member with unlike atoms of an element gives the sort that its note names. Unless the quantity names an element, that atom can be of another element from one member to the next, as the one that binds comes first. Outside metals each face has its own zero, its vacuum level, so a change of binding energy between faces includes that of their potentials, and spectra wouldn't show it as it stands. Members can differ in their site and coverage, and their own records have the known errors."], "members": [{"member": "GaMe3", "note": "2p3/2 of Ga in GaMe3, bonded to 3 C, and to O of the surface; counted from free GaMe3's Ga bonded to 3 C; its sort is unchecked against measurements", "r²SCAN": -2.69, "HSE06": -2.67, "PBEsol": -2.72}, {"member": "GaEt3", "note": "2p3/2 of Ga in GaEt3, bonded to 3 C, and to O of the surface; counted from free GaEt3's Ga bonded to 3 C; its sort is unchecked against measurements", "r²SCAN": -2.47, "HSE06": -2.46, "PBEsol": -2.49}], "agreement": {"margin": 0.1, "all methods": {"on_each_member's_sign": {"agree": 2, "disagree": 0}, "on_each_pair's_order": {"agree": 1, "disagree": 0}}, "HSE06 against r²SCAN": {"on_each_member's_sign": {"agree": 2, "disagree": 0}, "on_each_pair's_order": {"agree": 1, "disagree": 0}, "mean_difference": 0.015, "mean_absolute_difference_as_percent_of_the_mean_size": 0.6, "mean_absolute_difference_in_changes_between_members_as_percent_of_their_mean_size": 4.5}, "PBEsol against r²SCAN": {"on_each_member's_sign": {"agree": 2, "disagree": 0}, "on_each_pair's_order": {"agree": 1, "disagree": 0}, "mean_difference": -0.025, "mean_absolute_difference_as_percent_of_the_mean_size": 1.0, "mean_absolute_difference_in_changes_between_members_as_percent_of_their_mean_size": 4.5}}}, {"quantity": "C 1s binding energy from the clean face's vacuum level, in eV", "methods_and_checks": ["Plane-wave PAW DFT in VASP 6.6.1, as the difference of total energies with and without a core hole, corrected on a surface for the hole's periodic images. Each functional takes the same structure, which r²SCAN+rVV10 in our DFT code relaxed, mostly from a learned potential's proposal. Each element's binding energies are tied to one measured line, so the functionals' agreement on their size shows little, and it's their changes between members that test them. The runs have a frozen core, and on our test molecules r²SCAN's 2p shifts of Al, Si, P and S were on average 6 to 7% larger than all-electron PySCF's, by up to 0.6 eV, and some metals' were off by as large a share or more. A small shift whose initial- and final-state parts nearly cancel can be off by a larger one. A member with unlike atoms of an element gives the sort that its note names. Unless the quantity names an element, that atom can be of another element from one member to the next, as the one that binds comes first. Outside metals each face has its own zero, its vacuum level, so a change of binding energy between faces includes that of their potentials, and spectra wouldn't show it as it stands. Members can differ in their site and coverage, and their own records have the known errors."], "members": [{"member": "GaMe3", "note": "1s of C in GaMe3, bonded to 3 H and Ga; its sort is unchecked against measurements", "r²SCAN": 287.47, "HSE06": 287.5, "PBEsol": 287.52}, {"member": "GaEt3", "note": "1s of C in GaEt3, bonded to 2 H, C and Ga; its sort is unchecked against measurements", "r²SCAN": 287.47, "HSE06": 287.5, "PBEsol": 287.56}], "agreement": {"margin": 0.1, "all methods": {"on_each_member's_sign": {"agree": 2, "disagree": 0}, "on_each_pair's_order": {"agree": 0, "disagree": 0, "too_close_to_tell": 1}}, "HSE06 against r²SCAN": {"on_each_member's_sign": {"agree": 2, "disagree": 0}, "on_each_pair's_order": {"agree": 0, "disagree": 0, "too_close_to_tell": 1}, "mean_difference": 0.03, "mean_absolute_difference_as_percent_of_the_mean_size": 0.0, "mean_absolute_difference_in_changes_between_members_as_percent_of_their_mean_size": null}, "PBEsol against r²SCAN": {"on_each_member's_sign": {"agree": 2, "disagree": 0}, "on_each_pair's_order": {"agree": 0, "disagree": 0, "too_close_to_tell": 1}, "mean_difference": 0.07, "mean_absolute_difference_as_percent_of_the_mean_size": 0.0, "mean_absolute_difference_in_changes_between_members_as_percent_of_their_mean_size": null}}}]}